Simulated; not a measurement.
{"formula": "K2PuI4Cl2", "space_group": "C2/m", "property": "refractive index and optical absorption", "method": {"name": "r²SCAN+rVV10 by independent particles, moved to HSE06's gap, without excitons, local fields, phonons or spin–orbit coupling", "program": "dft", "known_error": "We have no test on magnets, and in our tests on 54 other crystals with direct gaps over 1.2 eV, it missed the refractive index measured below the gap by 3% on average."}, "notes": ["Spin–orbit coupling, which is left out, splits a partly filled f shell, and may change the gap and this spectrum markedly.", "The onsets share the error of HSE06's gap. We have no test on such magnets, and in our tests on four magnetic dioxides of actinides HSE06 missed the measured gap by 0.3 eV on average.", "The remaining notes are on the crystal's structure and ground state.", "A partly filled 5f shell has several states in r²SCAN, and a calculation can end in one that is up to 0.1 eV per atom above the lowest, with another gap and another ranking of the magnetic orders.", "r²SCAN puts the filled 5f levels of plutonium too high and the empty ones too low, so the real gap may be much wider than r²SCAN's, as it was by 1.5 to 2 eV in our tests of three dioxides.", "r²SCAN+rVV10 can choose the wrong magnetic order, or give one to a crystal that really has none."], "caution": "Some of these results are doubtful; see the notes after them.", "structure": {"cell": {"a": 13.215, "b": 8.122, "c": 8.2, "beta": 129.2}, "sites": [["K", "4i", 0.2513, 0, 0.7888], ["Pu", "2a", 0, 0, 0], ["I", "8j", 0.042, 0.2559, 0.2992], ["Cl", "4i", 0.243, 0, 0.1645]], "relaxed_in": "r²SCAN+rVV10", "starting_structure": "a calculated one, made by putting other elements into a structure from the Materials Project or the Crystallography Open Database and relaxing it with the learned potential PET-OMat"}, "values": {"refractive_index_at_long_wavelengths": 2.03, "electronic_permittivity": 4.14, "refractive_index_at_589_nm": 2.27, "refractive_index_at_589_nm_by_polarisation": {"at 55° from a": 2.0, "at 16° from c": 2.31, "along b": 2.48}, "birefringence_at_long_wavelengths": 0.197, "birefringence_at_589_nm": 0.479, "abbe_number": null, "onset_of_direct_absorption_at_1_per_μm_eV": 1.7, "onset_above_band_gap_eV": 0.27, "onset_of_direct_absorption_at_10_per_μm_eV": 2.36, "direct_absorption_at_589_nm_per_μm": 7.1, "efficiency_of_an_ideal_solar_cell_0.5_μm_thick_by_direct_absorption_percent": 23.7}, "ground_state": {"method": "r²SCAN+rVV10", "program": "dft", "energy_above_hull_meV_per_atom": 59, "magnetic_order": "antiferromagnetic"}, "notes_on_the_results": {"notes": ["Every transition is moved up by 0.78 eV, which makes the least direct gap 1.47 eV, as in HSE06. The band gap in HSE06 is 1.43 eV, and without phonons nothing is absorbed between the two.", "The transition across r²SCAN+rVV10's least direct gap is forbidden or nearly so: its Kane energy 2|p|²/m is under 0.01 eV. No transition at that point up to 3.0 eV higher has a mean Kane energy of 1 eV.", "Some polarisation reaches 1 per μm at 1.68 eV, and at 1.95 eV all of them do, a spread of 0.26 eV. The first polarisation lies at 3° from c and the last at 31° from a, 79° apart.", "Up to 8 eV, the mean ε₂, smoothed by 0.1 eV, has peaks of 2.0 at 2.5 eV, 1.5 at 3.7 eV and 2.8 at 5.4 eV.", "Light of 589 nm lies above the direct gap, so the index there is the real part of a complex one, which we haven't tested and which can change fast with the wavelength. The mean index doesn't rise from 656 nm to 486, where it is 2.24 and 1.88, so it has no Abbe number.", "Sunlight (AM1.5G) offers 31.7 mA/cm² above the band gap of 1.43 eV, of which a film 500 nm thick on a mirror, with no reflection at its front, absorbs 22.9. With only the radiative loss of a perfect absorber with that gap, a film's efficiency would be 23.7%. That is as uncertain as the absorption near the edge.", "The shift exceeds the gap that it corrects, so the strength of the absorption near the edge is uncertain. Where that absorption is strong, the index is uncertain too, even at long wavelengths. In a magnet one shift for all transitions is crude, and those within an ion's own shell, which colour many such crystals, are missing. With Pu, spin–orbit coupling could lower the edge by anything from almost nothing to about 1.2 eV, and no value from this spectrum is corrected for that. If p, d or f levels of Pu and I form a band edge, spin–orbit coupling mixes them, which can brighten a weak or forbidden transition, though not one that parity forbids, and can shrink the spread between polarisations. r²SCAN+rVV10 misplaces the f levels of Pu, so the transitions from or to them are unreliable.", "The remaining notes are on the crystal's structure and ground state.", "The ground state's moments on plutonium are the spins alone, without the orbital moments that spin–orbit coupling brings. The real moments on plutonium, and their order, may be quite different, or they may vanish."]}, "run_times": {"this_property": ["HSE06 single point with band energies, 2 runs (18 atoms, 12 k-points, bands at 6 k-points, spin-polarised): 20 to 24 min each on 32 vCPUs.", "PBEsol+U single point, 2 runs (18 atoms, 4 k-points, spin-polarised): 36 s to 4.2 min each on 4 vCPUs (Intel Xeon).", "PBEsol+U search for the lowest filling of the orbitals (18 atoms, 4 k-points, spin-polarised, light settings): 4.6 min on 4 vCPUs (Intel Xeon).", "r²SCAN+rVV10 single point with independent-particle optics, 2 runs (18 atoms, 64 k-points, spin-polarised): 4.2 min (1 k-point for the optics, 56 empty bands) and 91 min (139 empty bands, k·p interpolation between the k-points) on 16 vCPUs (Intel Xeon).", "Together these used 49 vCPU-hours."]}}